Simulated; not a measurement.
{"formula": "BaRuO3", "space_group": "R-3m", "property": "lattice thermal conductivity", "of": {"temperature_K": 300}, "method": {"name": "harmonic phonons by finite displacements in r²SCAN", "program": "Our DFT code for the forces and phonopy 4.13 for the interpolation, with our own scripts for the force constants and sums", "known_error": "In our tests of r²SCAN, 11 of 136 crystals with a measured structure had an imaginary mode, and in 7 crystals whose lowest mode was at 20i to 73i cm⁻¹, VASP's lay within 9 cm⁻¹ of it."}, "notes": ["Its magnetic state has less symmetry than its space group, as has any distortion that comes with it, which can split modes, and where it makes two kinds of one named point, the softer is listed.", "The electrons are smeared by 0.15 eV, which weakens any anomaly that comes from the Fermi surface.", "The k-points can move a metal's low modes far: in our tests a denser mesh raised one by half in one metal, and made a large imaginary one real in another.", "The spectrum is that of this magnetic state, and weak moments that the real metal lacks could hide an instability.", "Wavevectors q are in the reciprocal axes of the conventional cell.", "The remaining notes are on the crystal's structure and ground state.", "Without a U, r²SCAN can turn an insulating oxide or halide with moments into a metal.", "r²SCAN can give a metal moments that are too large, or that the real one lacks, and can choose the wrong order."], "caution": "Some of these results are doubtful; see the notes after them.", "values": {"conductivity_W_per_m_K": null}, "structure": {"cell": {"a": 5.771, "c": 21.549}, "sites": [["Ba", "3a", 0, 0, 0], ["Ba", "6c", 0, 0, 0.218], ["Ru", "3b", 0, 0, 0.5], ["Ru", "6c", 0, 0, 0.3832], ["O", "9e", 0.5, 0, 0], ["O", "18h", 0.1563, 0.8437, 0.5584]], "relaxed_in": "r²SCAN", "starting_structure": "a calculated one from the Materials Project"}, "ground_state": {"method": "r²SCAN", "program": "our DFT code", "energy_above_hull_meV_per_atom": 0, "magnetic_order": "ferrimagnetic", "kind_of_order_is_decided_in_this_method": false}, "notes_on_the_results": {"notes": ["No conductivity was calculated, since the Boltzmann equation needs every phonon to be real.", "The imaginary modes weren't calculated again with more k-points, although too few can make one where the bands are steep.", "There are imaginary modes at 3 of the 6 wavevectors that were calculated. The lowest calculated mode is 185i cm⁻¹ at q = (0, 1/2, 1). It has 84% of its kinetic energy on O and 10% on Ru. O moves furthest. So in r²SCAN the crystal would distort at 0 K, but that functional can invent such a mode in a magnetic metal. In our test it gave a stable ferromagnet (hcp Co) a mode of about 250i cm⁻¹ in two codes, where PBEsol has a real one at 266 cm⁻¹.", "The remaining notes are on the crystal's structure and ground state.", "The magnetic order is undecided, since the states that were compared may fill their orbitals differently.", "A distortion to a lower symmetry strains the crystal by up to 0.5% and shifts atoms by up to 0.03 Å, which is averaged out in the structure that is given.", "The ground state leaves out spin–orbit coupling, which is strong on Ru, and can change or remove the moments, and with them the order and any gap."]}, "run_times": {"this_property": ["Our DFT code, r²SCAN single point, 130 runs (spin-polarised): from 19 s (15 atoms, 192 k-points) to 1.9 min (30 atoms, 96 k-points) on 16 vCPUs (AMD EPYC), summing to 2.7 h.", "phonopy, phonon spectrum and thermal properties from given force constants (15 atoms): 2 s on 4 vCPUs (AMD EPYC).", "phonopy, phonon density of states from given force constants (15 atoms): 2 s on 4 vCPUs (AMD EPYC).", "Together these used 43 vCPU-hours."]}}